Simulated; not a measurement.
{"material": "amorphous SiO₂/largely crystalline HfO₂ with an oxide layer of 75% Te and 25% Dy", "family": "dipole layers between amorphous silica and largely crystalline hafnia", "design": {"dopant": "Te", "codopant": "Dy", "share": 25}, "added_cations_1e14_per_cm2": {"Dy": 1.81, "Te": 5.44}, "method": "Learned potentials made this structure. NEP89 quenched the two films, and PET-MAD relaxed them, and then, with every mass set to 25 u, melted the middle of the stack at 5000 K, held it at 3200 K for 4.5 ps, cooled it to 1400 K in 9 ps and then to 100 K, and relaxed it. r²SCAN in our DFT code at 500 eV (PAW, Γ point, dipole correction) then relaxed it for up to 12 steps, towards 0.12 eV/Å. Atoms tagged 0 stayed where the potentials put them, and those tagged 2 moved as one body. The undoped stacks' and crystalline oxides' values were calculated beforehand in our DFT code, with the same PAW files. A threshold shift is the vacuum step of a blank, which is the same stack with a layer of HfO₂, less this stack's. The learned potential is poor for open 4f shells, so it melted Y in place of Dy, and only the DFT relaxation tells the two apart. There Dy is trivalent, with its 4f electrons held in the core, so their levels are left out of the gap.", "check_against_measurements": "This method missed its check: for six elements, differences between mean shifts were 0.32 V off, where 0.25 was allowed and predicting no change gives 0.44. That supports a large change's direction, and not its size. The other quantities are unchecked. Measured with Dy alone, in other stacks: about −0.25 V from a 1 nm cap, of which an unknown share reached the interface (Van Elshocht et al., Journal of Vacuum Science and Technology B 27, 209, 2009). No measured shift was compared for Te.", "limits": "There is no silicon channel, gate metal or fixed charge, and the layer was put at the interface by hand. The potentials have no explicit long-range electrostatics. PET-MAD's energies favour large dipoles more than r²SCAN's do, so it probably exaggerates differences between layers. The slab's free faces can set its gap. The melt's height is fixed by an assumed volume for each oxide, which the added thickness mostly repeats.", "note": "This is one small glass. Its step scatters from glass to glass by 0.6 to 1.2 V, depending on the layer, so only the mean of many is a prediction. A state's shares are as our DFT code divides it among the atoms, and another division would give other shares.", "caution": "Some of these results are doubtful; see the notes after them.", "zero_of_the_shifts": "The blank only adds HfO₂ to HfO₂, which should shift nothing, yet its vacuum step lies 0.26 ± 0.05 V from that of the stack with no layer, for an unknown cause. So the zero of these shifts is unsure by about that much, and those from the blank were mostly more negative than the measured ones.", "threshold_shift_of_all_cells_V": {"mean": -0.775, "standard_error": 0.076, "cells": 127, "mean_from_the_stack_with_no_layer": -0.503}, "r2SCAN": {"vacuum_step_hafnia_less_silica_eV": 0.234, "slab_gap_eV": 3.797, "highest_filled_state_shares": {"Si": 0.0, "O": 0.87, "Hf": 0.04, "Dy": 0.0, "Te": 0.09}, "lowest_empty_state_shares": {"Si": 0.06, "O": 0.51, "Hf": 0.03, "Dy": 0.01, "Te": 0.38}, "threshold_shift_V": -1.778, "largest_force_left_eV_per_angstrom": 0.115, "dopants": {"Dy": {"effective_coordination_number": 6.55, "oxygen_bond_angstrom": 2.315, "share_of_its_oxygens_on_Si": 0.0, "share_of_its_oxygens_on_Hf": 0.71}, "Te": {"effective_coordination_number": 3.01, "oxygen_bond_angstrom": 1.884, "share_of_its_oxygens_on_Si": 0.11, "share_of_its_oxygens_on_Hf": 0.67}}, "Si_O_Si_bridges": 47, "oxygens_on_one_Si": 2, "O_O_bonds": 0}, "structure_from_the_learned_potentials": {"cell_angstrom": [10.5, 10.5, 30.0], "elements": "Si O Si Si Si O O O O Si O O Si O O O O O Si O O Si O O Si Si O Si O Si O O O O Si O O Si O Si O O O Si Si O Si Si Si O Si O O O Si O O O O O O O O Si O O O O O Si O O Hf O Hf O O O O O O Hf O O O Hf Hf O Hf O O Hf Hf Hf O O Hf O Hf O O Hf Hf Hf O Hf O O O Hf O O Hf Hf Hf O O O O O O Hf O O Hf O O O O O O O O O O Hf O O Hf Hf O O O O Dy O Te O Te O O Dy Te O O O O Te O O Te O O O O Te O", "tags": "00001001110001000001110011011001110110111000011011000011100110111100100022121212221221212222211121112112212222112212212112211122222111111211111111111111111111111111111", "positions_angstrom": [[8.664, 9.329, 6.321], [10.185, 8.838, 6.26], [7.684, 6.596, 6.174], [7.259, 2.282, 8.6], [7.821, 8.862, 11.706], [2.057, 10.131, 6.242], [5.978, 1.662, 7.806], [2.717, 5.484, 11.312], [4.292, 7.479, 12.048], [2.783, 2.368, 9.172], [9.453, 3.037, 5.327], [3.985, 9.291, 7.717], [4.941, 5.082, 6.347], [10.058, 10.262, 9.602], [10.035, 4.465, 7.576], [1.264, 8.725, 8.306], [8.048, 9.364, 7.841], [1.68, 3.224, 8.373], [7.469, 8.053, 8.64], [4.033, 10.103, 12.739], [3.552, 7.324, 9.556], [3.038, 0.394, 13.75], [6.226, 5.941, 5.831], [8.746, 0.332, 5.71], [5.249, 4.376, 9.278], [3.932, 6.427, 10.862], [8.416, 2.32, 7.484], [9.175, 0.73, 10.581], [4.125, 3.222, 9.459], [5.539, 1.998, 6.26], [4.389, 0.881, 5.99], [0.377, 6.183, 12.233], [10.016, 7.491, 9.893], [7.958, 1.47, 9.818], [3.386, 0.126, 7.031], [2.207, 1.896, 10.599], [0.5, 4.83, 10.038], [2.026, 5.938, 6.194], [8.437, 10.354, 11.731], [4.856, 9.006, 11.913], [6.723, 3.693, 9.21], [6.88, 1.986, 5.337], [7.811, 8.13, 5.572], [4.512, 8.522, 9.018], [0.859, 4.606, 8.49], [10.191, 1.712, 11.358], [1.196, 2.06, 11.845], [1.22, 8.806, 6.684], [1.2, 4.996, 11.482], [5.168, 5.427, 10.518], [9.922, 4.499, 5.947], [8.8, 5.603, 5.552], [1.813, 5.718, 7.795], [5.887, 7.891, 8.5], [10.325, 7.527, 11.529], [1.167, 3.624, 12.319], [6.4, 8.909, 12.467], [4.932, 5.23, 7.95], [3.539, 5.602, 5.729], [0.966, 8.723, 11.236], [1.792, 1.115, 13.009], [0.9, 5.006, 5.431], [4.806, 9.448, 10.34], [0.403, 8.874, 9.65], [7.62, 8.294, 10.22], [8.986, 7.922, 12.369], [4.967, 3.49, 6.036], [1.839, 7.519, 5.941], [2.656, 1.845, 17.043], [8.409, 1.913, 5.913], [7.998, 6.759, 7.788], [3.024, 1.074, 8.275], [6.188, 5.224, 23.147], [7.3, 3.474, 22.857], [4.46, 6.273, 17.471], [10.021, 10.471, 22.659], [3.959, 1.47, 14.567], [7.63, 1.724, 24.671], [8.704, 1.74, 20.328], [4.822, 1.721, 24.623], [10.02, 3.466, 22.655], [3.524, 10.471, 24.246], [7.768, 7.661, 16.404], [2.052, 10.47, 22.854], [7.302, 10.476, 22.857], [10.021, 3.371, 20.45], [0.936, 1.721, 23.136], [8.636, 5.105, 20.644], [0.938, 8.721, 23.139], [2.38, 8.722, 24.668], [2.379, 1.724, 24.662], [8.776, 3.471, 24.244], [0.938, 5.22, 23.137], [1.698, 1.516, 18.88], [5.783, 1.723, 21.03], [1.698, 8.797, 17.233], [6.189, 8.725, 23.145], [9.49, 9.958, 15.638], [7.16, 8.623, 19.44], [0.622, 5.27, 20.98], [4.772, 10.474, 22.663], [9.815, 6.996, 20.572], [9.71, 3.147, 16.559], [8.775, 10.473, 24.246], [7.632, 5.222, 24.673], [9.672, 10.474, 20.528], [10.074, 1.722, 24.615], [4.822, 5.222, 24.622], [2.05, 6.971, 22.855], [6.186, 1.724, 23.146], [10.459, 6.879, 15.894], [8.603, 7.196, 18.921], [3.524, 6.97, 24.247], [3.522, 3.471, 24.246], [4.469, 0.173, 20.488], [10.019, 6.97, 22.655], [4.822, 8.721, 24.618], [4.07, 7.867, 16.226], [2.379, 5.221, 24.668], [8.364, 4.769, 16.214], [0.707, 7.013, 19.057], [8.778, 6.971, 24.247], [7.632, 8.727, 24.672], [0.688, 1.641, 20.912], [2.057, 5.349, 19.352], [8.61, 8.738, 20.921], [4.771, 6.971, 22.662], [10.074, 5.219, 24.612], [4.771, 3.471, 22.663], [2.051, 3.473, 22.85], [10.074, 8.716, 24.615], [8.45, 10.006, 18.677], [5.977, 8.554, 21.074], [3.446, 8.81, 20.878], [5.736, 7.177, 18.818], [4.584, 7.016, 20.62], [5.95, 5.352, 20.921], [7.3, 6.975, 22.862], [1.962, 8.721, 19.484], [4.728, 3.584, 20.47], [9.607, 2.168, 14.666], [3.242, 7.122, 19.013], [3.067, 10.367, 18.925], [8.999, 3.794, 18.55], [9.794, 8.511, 17.245], [0.658, 8.643, 21.06], [3.269, 9.547, 16.539], [1.199, 3.552, 19.21], [1.431, 5.868, 15.439], [2.445, 9.768, 14.776], [0.54, 10.219, 19.084], [7.156, 1.42, 18.644], [7.51, 5.017, 19.078], [5.784, 5.583, 16.131], [4.064, 4.574, 18.6], [5.838, 10.224, 19.101], [8.058, 1.763, 16.631], [7.452, 6.158, 15.368], [5.441, 1.62, 17.008], [3.35, 5.255, 20.894], [8.383, 0.792, 15.013], [2.42, 5.672, 17.056], [0.708, 4.162, 15.632], [6.417, 3.43, 19.227], [0.143, 1.866, 17.641], [4.128, 2.592, 16.201], [3.44, 2.025, 20.088]]}, "structure_after_r2SCAN": {"cell_angstrom": [10.5, 10.5, 30.0], "elements": "Si O Si Si Si O O O O Si O O Si O O O O O Si O O Si O O Si Si O Si O Si O O O O Si O O Si O Si O O O Si Si O Si Si Si O Si O O O Si O O O O O O O O Si O O O O O Si O O Hf O Hf O O O O O O Hf O O O Hf Hf O Hf O O Hf Hf Hf O O Hf O Hf O O Hf Hf Hf O Hf O O O Hf O O Hf Hf Hf O O O O O O Hf O O Hf O O O O O O O O O O Hf O O Hf Hf O O O O Dy O Te O Te O O Dy Te O O O O Te O O Te O O O O Te O", "tags": "00001001110001000001110011011001110110111000011011000011100110111100100022121212221221212222211121112112212222112212212112211122222111111211111111111111111111111111111", "positions_angstrom": [[8.664, 9.329, 6.321], [10.185, 8.838, 6.26], [7.684, 6.596, 6.174], [7.259, 2.282, 8.6], [7.81, 8.884, 11.696], [2.057, 10.131, 6.242], [5.978, 1.662, 7.806], [2.721, 5.498, 11.321], [4.32, 7.49, 12.031], [2.783, 2.369, 9.177], [9.453, 3.037, 5.327], [3.985, 9.291, 7.717], [4.941, 5.082, 6.347], [10.062, 10.291, 9.566], [10.035, 4.465, 7.576], [1.264, 8.725, 8.306], [8.048, 9.364, 7.841], [1.68, 3.224, 8.373], [7.469, 8.053, 8.64], [3.963, 10.105, 12.715], [3.558, 7.316, 9.548], [2.915, 0.316, 13.751], [6.226, 5.941, 5.831], [8.746, 0.332, 5.71], [5.249, 4.375, 9.279], [3.94, 6.433, 10.866], [8.416, 2.32, 7.484], [9.182, 0.75, 10.563], [4.131, 3.217, 9.441], [5.539, 1.998, 6.26], [4.389, 0.881, 5.99], [0.364, 6.204, 12.203], [9.988, 7.511, 9.875], [7.941, 1.467, 9.813], [3.386, 0.126, 7.031], [2.217, 1.915, 10.606], [0.512, 4.847, 10.031], [2.026, 5.938, 6.194], [8.467, 10.356, 11.706], [4.829, 9.039, 11.905], [6.728, 3.702, 9.191], [6.88, 1.986, 5.337], [7.811, 8.13, 5.572], [4.512, 8.522, 9.018], [0.859, 4.606, 8.49], [10.185, 1.77, 11.291], [1.181, 2.072, 11.837], [1.22, 8.806, 6.684], [1.202, 5.014, 11.481], [5.169, 5.42, 10.52], [9.922, 4.499, 5.947], [8.8, 5.603, 5.552], [1.813, 5.718, 7.795], [5.887, 7.891, 8.5], [10.302, 7.55, 11.519], [1.163, 3.639, 12.314], [6.382, 8.985, 12.438], [4.932, 5.23, 7.95], [3.539, 5.602, 5.729], [0.942, 8.742, 11.217], [1.705, 1.082, 12.98], [0.9, 5.006, 5.431], [4.782, 9.465, 10.325], [0.383, 8.89, 9.64], [7.602, 8.31, 10.214], [8.959, 7.926, 12.355], [4.967, 3.49, 6.036], [1.839, 7.519, 5.941], [2.287, 1.577, 16.976], [8.409, 1.913, 5.913], [7.998, 6.759, 7.788], [3.024, 1.074, 8.275], [5.79, 4.911, 23.028], [6.901, 3.161, 22.738], [4.079, 5.995, 17.348], [9.622, 10.158, 22.54], [3.782, 1.351, 14.639], [7.232, 1.412, 24.552], [8.323, 1.422, 20.25], [4.423, 1.408, 24.504], [9.622, 3.154, 22.536], [3.125, 10.158, 24.127], [7.396, 7.428, 16.348], [1.653, 10.157, 22.735], [6.903, 10.163, 22.739], [9.624, 3.052, 20.344], [0.538, 1.408, 23.017], [8.249, 4.804, 20.557], [0.54, 8.408, 23.02], [1.981, 8.409, 24.55], [1.98, 1.411, 24.543], [8.377, 3.158, 24.125], [0.539, 4.907, 23.018], [1.291, 1.202, 18.771], [5.39, 1.385, 20.899], [1.37, 8.534, 17.07], [5.79, 8.412, 23.026], [9.146, 9.689, 15.564], [6.766, 8.312, 19.323], [0.24, 4.976, 20.852], [4.374, 10.161, 22.544], [9.427, 6.691, 20.462], [9.285, 2.86, 16.492], [8.377, 10.16, 24.127], [7.234, 4.909, 24.554], [9.286, 10.149, 20.415], [9.675, 1.409, 24.497], [4.424, 4.91, 24.503], [1.652, 6.658, 22.736], [5.787, 1.411, 23.028], [10.052, 6.591, 15.837], [8.215, 6.896, 18.823], [3.126, 6.657, 24.128], [3.123, 3.158, 24.127], [4.079, -0.152, 20.38], [9.62, 6.657, 22.536], [4.423, 8.408, 24.5], [3.703, 7.58, 16.096], [1.98, 4.908, 24.549], [7.985, 4.52, 16.152], [0.317, 6.716, 18.929], [8.379, 6.658, 24.128], [7.233, 8.414, 24.554], [0.299, 1.313, 20.776], [1.645, 5.037, 19.235], [8.204, 8.433, 20.819], [4.372, 6.659, 22.544], [9.675, 4.906, 24.493], [4.372, 3.158, 22.545], [1.652, 3.16, 22.732], [9.675, 8.404, 24.496], [8.053, 9.705, 18.576], [5.576, 8.248, 20.949], [3.04, 8.48, 20.766], [5.332, 6.871, 18.694], [4.192, 6.707, 20.512], [5.57, 5.064, 20.796], [6.902, 6.662, 22.744], [1.579, 8.404, 19.363], [4.329, 3.247, 20.358], [9.21, 1.875, 14.593], [2.856, 6.793, 18.894], [2.666, 10.063, 18.833], [8.591, 3.486, 18.47], [9.439, 8.266, 17.196], [0.263, 8.346, 20.932], [2.959, 9.273, 16.439], [0.809, 3.242, 19.109], [1.006, 5.581, 15.363], [2.271, 9.609, 14.644], [0.128, 9.869, 18.926], [6.761, 1.11, 18.601], [7.103, 4.712, 19.017], [5.44, 5.361, 16.003], [3.706, 4.221, 18.41], [5.433, 9.9, 18.98], [7.636, 1.444, 16.546], [7.124, 5.93, 15.309], [5.032, 1.517, 17.135], [2.974, 4.916, 20.73], [8.012, 0.492, 14.948], [2.022, 5.381, 16.942], [0.286, 3.889, 15.59], [6.084, 3.124, 19.227], [-0.278, 1.574, 17.557], [3.749, 2.478, 16.302], [3.041, 1.719, 19.989]]}, "notes_on_the_results": {"known_limit": "Where our DFT code holds a lanthanide's 4f shell in the core, it uses pslibrary's PAW files with an added f projector. That projector was set by agreement with VASP, so a repeat in VASP isn't wholly independent. "}, "run_times": ["melt and quench of 2 cells with the learned potential PET-MAD, 64 runs (167 atoms): 2,079 to 9,464 s each on 4 vCPUs (AMD EPYC, Intel Xeon).", "r²SCAN relaxation in our DFT code, 127 runs (167 atoms): 166 to 764 s each on 16 vCPUs (AMD EPYC, Intel Xeon).", "HSE06 single point in our DFT code, 4 runs (167 atoms): 463 to 773 s each on 16 vCPUs (AMD EPYC)."]}